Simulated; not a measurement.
{"material": "amorphous Sn₈Se₉₂", "nominal_atomic_percent": {"Se": 92.0, "Sn": 8.0}, "how_its_cells_were_made": "A learned potential (a NEP) cooled 6 melts of about 100 atoms (starting temperature 1200 K) at 0.7 K/ps, under 0.3 GPa, and another, PET-MAD, annealed them. VASP, in r²SCAN+rVV10 without spin, then relaxed each glass's atoms and volume at 0 K. The melts were cooled under a load, which was chosen to bring six trial glasses near their measured densities. So fast a quench leaves more disorder than a real glass has, and the composition may really crystallise or unmix.", "cell": "Number 6 of 6. One cell's values scatter about the glass's.", "atoms_in_the_cell": {"Se": 92, "Sn": 8}, "structure": {"method": "A learned potential's quench, last relaxed in r²SCAN+rVV10 by our DFT code.", "cubic_cell_side_angstrom": 14.496, "positions_angstrom": {"Se": [[10.87, 10.89, 4.37], [8.66, 4.81, 5.41], [8.92, 7.15, 5.65], [6.86, 13.53, 7.13], [4.22, 7.51, 2.7], [13.27, 5.22, 10.45], [11.09, 0.8, 10.66], [11.92, 8.88, 3.92], [8.11, 3.88, 1.23], [3.98, 5.15, 14.01], [1.85, 5.1, 5.41], [12.31, 1.41, 14.38], [3.09, 2.52, 7.92], [5.94, 9.13, 6.64], [9.7, 6.07, 8.87], [3.59, 4.3, 10.92], [13.59, 10.52, 9.35], [1.03, 8.99, 1.6], [5.75, 3.22, 11.11], [6.28, 6.99, 9.81], [11.46, 8.65, 12.66], [1.8, 2.87, 4.37], [4.94, 0.02, 12.89], [13.34, 8.47, 6.6], [0.9, 8.66, 5.42], [9.91, 6.36, 1.86], [4.03, 13.37, 3.95], [2.74, 11.39, 14.2], [1.15, 0.24, 12.57], [9.52, 13.83, 9.72], [0.04, 3.93, 11.98], [5.83, 5.88, 3.17], [4.32, 13.95, 1.62], [11.59, 14.25, 3.32], [6.3, 10.89, 10.21], [7.93, 13.0, 3.49], [14.31, 7.3, 10.29], [1.82, 2.58, 0.14], [6.64, 2.43, 7.36], [10.9, 10.8, 11.8], [12.54, 3.81, 3.16], [7.39, 9.73, 2.71], [11.04, 7.99, 9.11], [4.61, 2.16, 6.17], [8.88, 10.47, 5.59], [3.25, 0.08, 11.38], [9.31, 2.36, 2.61], [3.77, 4.69, 8.65], [5.49, 1.46, 1.83], [6.96, 4.72, 7.12], [12.31, 12.27, 12.95], [11.17, 8.34, 1.65], [13.19, 12.03, 7.61], [14.41, 12.47, 1.15], [12.89, 6.15, 6.31], [13.73, 10.2, 0.7], [5.52, 8.8, 11.04], [8.96, 3.52, 13.55], [0.81, 12.67, 6.7], [13.77, 8.45, 12.32], [14.5, 1.78, 5.35], [2.67, 11.56, 3.51], [10.62, 2.87, 9.67], [2.4, 10.01, 8.53], [7.96, 12.81, 12.84], [9.67, 11.17, 7.74], [10.64, 5.05, 12.99], [1.33, 0.96, 1.73], [4.47, 13.32, 7.3], [0.13, 14.42, 10.46], [0.42, 12.41, 3.41], [4.0, 7.85, 6.2], [0.96, 0.45, 7.16], [5.69, 2.35, 13.23], [3.03, 7.73, 8.32], [9.19, 9.47, 9.23], [7.54, 14.16, 10.95], [7.08, 7.17, 14.18], [3.0, 7.19, 13.3], [0.45, 7.58, 3.38], [5.0, 10.79, 14.14], [9.22, 14.27, 14.17], [11.93, 2.96, 7.7], [11.65, 0.0, 5.62], [7.5, 0.14, 5.22], [13.61, 5.08, 1.5], [10.62, 2.19, 5.93], [2.15, 10.84, 11.91], [0.32, 5.1, 7.14], [8.25, 9.09, 13.46], [8.29, 6.11, 10.74], [2.77, 4.45, 1.39]], "Sn": [[12.78, 3.86, 13.87], [4.78, 10.9, 8.12], [7.86, 0.4, 1.79], [14.38, 12.0, 11.34], [4.84, 8.28, 0.27], [7.96, 7.34, 3.24], [9.33, 10.43, 1.04], [13.29, 1.48, 2.29]]}}, "density": {"method": "The volume that VASP's r²SCAN+rVV10 gave after the learned potential's quench.", "known_error": "It was about 4% under the measured density in 32 chalcogenide glasses and films.", "g_per_cm3": 4.48}, "thermal_conductivity": {"method": "Calculated by the harmonic theory of Allen and Feldman, in r²SCAN+rVV10 without spin, by our plane-wave PAW DFT code. That relaxed the cell's atoms again at its volume, to 0.003 eV/Å, and found its force constants by perturbation theory, at 300 eV and Γ. They were interpolated to 4×4×4 wavevectors, with the long-ranged forces of the Born charges. A mode's diffusivity sums its couplings to the others by the heat flux, and we gave that sum's delta function a Gaussian's standard deviation of 0.33 meV, which is four spacings of the lower half of the modes. The modes have Bose–Einstein statistics, and the structure is frozen at every temperature. Anharmonicity, the long free paths of sound waves, any electrons' heat and a film's interfaces are left out.", "known_error": "It usually reads low, and it failed its check on changes. For about 35 chalcogenide glasses and films at room temperature, it gave a median of about 0.75 of the measured value, and 0.6 to 1.15 for eight in ten. Most bulk selenides read about 0.7, as did Ge₂Sb₂Te₅, the best-measured film, while one laboratory's films and two Te-rich glasses mostly read high. It followed the changes among bulk Ge–Ga–Se glasses, but among like tellurides it did worse than assuming none. Other temperatures are unchecked, and many such glasses soften or crystallise below 600 K.", "at_300_k_w_per_m_k": 0.127, "along_x_y_and_z_at_300_k_w_per_m_k": [0.125, 0.124, 0.132], "by_temperature_w_per_m_k": {"100 K": 0.118, "150 K": 0.123, "200 K": 0.125, "250 K": 0.126, "300 K": 0.127, "400 K": 0.128, "500 K": 0.128, "600 K": 0.128}}, "dielectric_response": {"method": "Perturbation theory in r²SCAN+rVV10 by our DFT code, on one shifted k-point, with the ions' part from the harmonic modes at Γ. One soft mode can dominate that part in a cell.", "known_error": "These weren't checked against measurements, and defect levels in a quenched cell's gap can inflate them. In 99 chalcogenide cells the electronic constant was a median 6% above that of a method in VASP, and the static one 9%.", "electronic_dielectric_constant": 7.94, "static_dielectric_constant": 10.1, "mean_born_charges_e": {"Se": -0.23, "Sn": 2.69}}, "run_times": ["r²SCAN+rVV10 relaxation, perturbation theory with a field and Allen–Feldman sums in our DFT code (100 atoms): 1,088 s on 16 vCPUs (AMD EPYC)."]}